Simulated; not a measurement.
{"formula": "Na2TbHoS4", "space_group": "P2/m", "property": "band gap", "method": {"name": "HSE06, without phonons or spin–orbit coupling", "program": "our DFT code", "known_error": "In our tests on six semiconductors with 4f electrons in the core, HSE06's gap was narrower than the measured one, mostly an edge of absorption, by 0.35 eV on average and by up to 0.6."}, "notes": ["Real 4f levels can lie within the gap, and absorb light below it.", "Coordinates of k are in the reciprocal axes of the conventional cell.", "The remaining notes are on the crystal's structure and ground state.", "Tb and Ho are calculated as trivalent, with their 4f electrons held in the core, so those moments and levels are left out. Their PAW files are pslibrary's, regenerated with an added f projector that was set by agreement with VASP."], "structure": {"cell": {"a": 6.876, "b": 3.97, "c": 7.003, "beta": 109.1}, "sites": [["Na", "1a", 0, 0, 0], ["Na", "1e", 0.5, 0.5, 0], ["Tb", "1f", 0, 0.5, 0.5], ["Ho", "1g", 0.5, 0, 0.5], ["S", "2m", 0.2451, 0, 0.7287], ["S", "2n", 0.2596, 0.5, 0.2723]], "relaxed_in": "r²SCAN", "starting_structure": "a calculated one from the Alexandria database"}, "values": {"band_gap_eV": 3.19, "gap_type": "direct", "valence_top_at": "Γ", "conduction_bottom_at": "Γ", "least_direct_gap_eV": 3.19}, "ground_state": {"method": "r²SCAN", "program": "our DFT code", "energy_above_hull_meV_per_atom": 0, "band_gap_eV": 2.65, "magnetic_order_without_4f_moments": "none"}, "notes_on_the_results": {"notes": ["The conduction bands are as low at the zone-boundary point k = (0.5, 0.5, −0.5), to within 0.01 eV."]}, "run_times": {"this_property": ["Our DFT code, HSE06 single point with band energies (8 atoms, 54 k-points, bands at 5 k-points): 42 s on 16 vCPUs (AMD EPYC)."]}}